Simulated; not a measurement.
{"formula": "C16H10AgClN4O6", "space_group": "P-1", "property": "orbital make-up of the electronic states", "method": {"name": "r²SCAN+rVV10, with Löwdin's projections of the states", "program": "our DFT code", "known_error": "In our tests on 61 crystals, our DFT code and VASP agreed within 0.05 eV on a centre and 1 point on a share nine times in ten, but another choice of orbitals often changes a share by 10 to 60% of itself, and typically moves a centre by 0.1 eV, or by 0.3 for an early metal's d and 0.7 for a metal's p."}, "notes": ["Our DFT code projects the states on free atoms' orbitals, made orthogonal by Löwdin's method, and our own script averages over energy, so counts and shares are approximate.", "A shell's centre is the mean energy of the middle 80% of its filled states, over all its element's atoms, and its marks are the means around their 10% and 90% points. Its count includes its share of the bonds, so a formally empty shell has one too.", "What a shell has below the lowest energy that is counted, as in the 2s bands of N, O and F, is left out, so its count can be short.", "Energies are from the valence-band top, and states are counted down to −12 eV. A shell may have gaps between its marks, so its centre is a mean and needn't be a level. Weight in a distant band can pull a mark far out, and the centre too.", "The shares of the highest filled and the lowest empty state are means over any states that are degenerate with them. Those within 0.3 eV can differ, since a flatter band nearby can outweigh that state.", "The rest of the states lies in shells that aren't named, such as most elements' outer s, or in no orbital, as between the atoms. Most metals' empty p shells aren't projected on, so their neighbours' counts and shares take in part of that weight.", "The remaining notes are on the crystal's structure and ground state.", "r²SCAN+rVV10 puts Cu's and Ag's filled d levels too high, so such a compound's gap is typically 0.6 to 1.1 eV too narrow, and can close."], "values": {"filled_shells": {"Ag 4d": {"electrons_per_atom": 9.9, "centre_eV": -1.27, "lower_mark_eV": -3.6, "upper_mark_eV": -0.3}, "C 2p": {"electrons_per_atom": 2.6, "centre_eV": -4.84, "lower_mark_eV": -9.4, "upper_mark_eV": -1.2}, "O 2p": {"electrons_per_atom": 4.6, "centre_eV": -3.85, "lower_mark_eV": -8.2, "upper_mark_eV": -0.9}, "N 2p": {"electrons_per_atom": 3.4, "centre_eV": -3.87, "lower_mark_eV": -7.8, "upper_mark_eV": -1.3}, "H 1s": {"electrons_per_atom": 0.6, "centre_eV": -5.95, "lower_mark_eV": -9.6, "upper_mark_eV": -3.2}, "Cl 3p": {"electrons_per_atom": 1.4, "centre_eV": -7.87, "lower_mark_eV": -8.3, "upper_mark_eV": -5.9}}, "shares_within_0.3_eV_of_the_valence_band_top_percent": {"Ag 4d": 53, "N 2p": 15, "C 2p": 15, "O 2p": 10, "the rest": 7}, "shares_within_0.3_eV_of_the_conduction_band_bottom_percent": {"C 2p": 73, "N 2p": 16, "O 2p": 7, "the rest": 3}, "shares_of_the_highest_filled_state_percent": {"Ag 4d": 62, "N 2p": 15, "O 2p": 9, "C 2p": 4, "the rest": 11}, "shares_of_the_lowest_empty_state_percent": {"C 2p": 73, "N 2p": 16, "O 2p": 6, "the rest": 3}}, "structure": {"cell": {"a": 9.059, "b": 9.568, "c": 10.36, "alpha": 69.84, "beta": 78.67, "gamma": 84.4}, "sites": [["Ag", "2i", 0.1238, 0.3605, 0.0768], ["C", "2i", 0.0427, 0.7663, 0.2691], ["C", "2i", 0.046, 0.6854, 0.5165], ["C", "2i", 0.0631, 0.205, 0.468], ["C", "2i", 0.0653, 0.1228, 0.7147], ["C", "2i", 0.0987, 0.6715, 0.3846], ["C", "2i", 0.1056, 0.5857, 0.6364], ["C", "2i", 0.1182, 0.1086, 0.5833], ["C", "2i", 0.1212, 0.0212, 0.8326], ["C", "2i", 0.2553, 0.4183, 0.7423], ["C", "2i", 0.2858, 0.0263, 0.189], ["C", "2i", 0.3775, 0.3089, 0.7569], ["C", "2i", 0.3954, 0.908, 0.2116], ["C", "2i", 0.4315, 0.2507, 0.6494], ["C", "2i", 0.4439, 0.8441, 0.1066], ["C", "2i", 0.4419, 0.2635, 0.8774], ["C", "2i", 0.4555, 0.8587, 0.3349], ["O", "2i", 0.2247, 0.495, 0.614], ["O", "2i", 0.2651, 0.5532, 0.0968], ["O", "2i", 0.3334, 0.7548, 0.6728], ["O", "2i", 0.4187, 0.1587, 0.3782], ["O", "2i", 0.4601, 0.4174, 0.2902], ["O", "2i", 0.4652, 0.7288, 0.8567], ["N", "2i", 0.0643, 0.5654, 0.7693], ["N", "2i", 0.1607, 0.4568, 0.8378], ["N", "2i", 0.1673, 0.9373, 0.9274], ["N", "2i", 0.1986, 0.1244, 0.1659], ["H", "2i", 0.0848, 0.757, 0.1669], ["H", "2i", 0.1042, 0.1944, 0.3663], ["H", "2i", 0.1842, 0.5875, 0.3719], ["H", "2i", 0.2021, 0.0226, 0.5732], ["H", "2i", 0.3202, 0.617, 0.0092], ["H", "2i", 0.3405, 0.5102, 0.1561], ["H", "2i", 0.3838, 0.2888, 0.5548], ["H", "2i", 0.3907, 0.8781, 0.0153], ["H", "2i", 0.4053, 0.3148, 0.957], ["H", "2i", 0.4164, 0.9071, 0.4159], ["Cl", "2i", 0.4792, 0.7283, 0.7146]], "relaxed_in": "r²SCAN+rVV10", "starting_structure": "a measured one from the Crystallography Open Database"}, "ground_state": {"method": "r²SCAN+rVV10", "program": "our DFT code", "energy_above_hull_meV_per_atom": 505, "magnetic_order": "none"}, "notes_on_the_results": {"notes": ["The remaining notes are on the crystal's structure and ground state.", "Its volume ends 7% smaller than in the measured structure from which it began. The calculation leaves out thermal and zero-point expansion."]}, "run_times": {"this_property": ["Our DFT code, r²SCAN+rVV10 single point with density of states (76 atoms, 3×3×3 k-mesh, 294-point k-mesh for the density of states): 8.7 min on 16 vCPUs (AMD EPYC)."]}}